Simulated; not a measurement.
{"formula": "YOF", "space_group": "Pnma", "property": "point defect", "of": {"defect": "F vacancy"}, "method": {"name": "DD-RSH-CAM supercell at one k-point, with the atoms held where r²SCAN left them after a search in PBEsol, and corrected for its size", "program": "VASP 6.6.1, with our DFT code for the band gap and the permittivities, and pydefect 0.10.1 for the correction", "known_error": "Seven anion vacancies' levels were 0.2 eV from measured ones on average."}, "notes": ["Charges from +1 to −3 were calculated, in a supercell of 96 atoms whose images lie 11.0 Å apart. There, at one mean-value k-point, away from Γ, VASP relaxed twelve defect structures with PBEsol, and then, with r²SCAN, the best at each charge that the defect held. A relaxation stops, often at its first step in the second functional, once it is predicted to gain under 4 meV more in the first or 8 meV in the second, and that gain is counted. One that runs out of steps may have up to 50 meV left. The size correction (after Kumagai and Oba) uses a static permittivity of 8.4 to 13.8 by axis.", "Each charge's spin was chosen at a k-point that splits degenerate levels, and in PBEsol unless another came close there, so a higher one may be the true one.", "In our tests on nine oxides of Zn, Cd or main-group metals, DD-RSH-CAM's gap was always wider than the measured one, by 0.7 eV on average. So this gap may be too wide, and levels may lie nearer one edge or both than is given.", "The remaining notes are on the crystal's structure and ground state.", "The gap in r²SCAN is typically 20 to 30% too narrow, by our tests."], "caution": "Some of these results are doubtful; see the notes after them.", "values": {"host_band_gap_eV": 8.51, "stable_charges": [1, 0, -1], "further_charges_may_be_stable": true, "transition_levels": [{"charges": "+1/0", "above_valence_band_eV": 5.73, "below_conduction_band_eV": 2.77}, {"charges": "0/-1", "above_valence_band_eV": 6.59, "below_conduction_band_eV": 1.92}]}, "structure": {"cell": {"a": 10.961, "b": 3.697, "c": 4.064}, "sites": [["Y", "4c", 0.1014, 0.25, 0.2467], ["O", "4c", 0.0165, 0.25, 0.7449], ["F", "4c", 0.2736, 0.25, 0.5884]], "relaxed_in": "r²SCAN", "starting_structure": "a calculated one from the Alexandria database"}, "ground_state": {"method": "r²SCAN", "program": "our DFT code", "energy_above_hull_meV_per_atom": 19, "magnetic_order": "none"}, "notes_on_the_results": {"notes": ["VASP then ran DD-RSH-CAM on five of the defect's structures and on the perfect cell, with the atoms held. Those are the states that were stable in r²SCAN or might become so, and the hybrid hasn't tested any other charge. The valence-band top is the perfect cell's highest level, moved by r²SCAN's step from its k-point to the true top, and the gap of 8.5 eV is DD-RSH-CAM's by our DFT code. DD-RSH-CAM's share of exact exchange falls from 100% at short range to 32% at long range, which is the inverse of the crystal's electronic permittivity, and is half way between at 0.3 Å.", "The study in r²SCAN has these doubts. A charge more negative than −1 would be unusual for this defect, and isn't counted. With the Fermi level at the conduction-band bottom, O on F's site and a distant vacancy of O together cost 1.3 eV less, so there this vacancy may turn into such a pair. Whether a charge more negative than −1 is stable isn't known, since that turns on an energy that this method can't give. The hybrid ran only on its structures, so a level beside a charge of −2 isn't settled here either.", "As the Fermi level rises through the gap, the defect's charge seems to go from +1 to 0, then −1, then −2, then −3. (+1/0) lies 5.73 eV above the valence-band top and 2.77 eV below the conduction-band bottom. (0/−1) lies 6.59 eV above the valence-band top and 1.92 eV below the conduction-band bottom. (−1/−2) isn't settled, and came out 7.83 eV above the valence-band top and 0.68 eV below the conduction-band bottom. (−2/−3) isn't settled, and came out 7.93 eV above the valence-band top and 0.58 eV below the conduction-band bottom.", "Counting from the valence-band top, the study from r²SCAN's energies, in HSE06's gap of 6.7 eV, has (+1/0) at 4.40 eV; (0/−1) at 5.23 eV; (−1/−2) at 6.30 eV; (−2/−3) at 6.38 eV. That puts (+1/0) 2.25 eV, (0/−1) 1.42 eV, (−1/−2) 0.35 eV and (−2/−3) 0.28 eV below HSE06's conduction-band bottom. Not all of that study's levels are settled.", "At a charge of +1, its 3 nearest Y (at first 2.34 to 2.39 Å away) move about 0.1 Å outwards, its nearest O (at first 2.75 Å away) moves about 0.25 Å inwards, and its 4 nearest F (at first 2.80 Å away) move about 0.25 Å inwards. At a charge of 0, with one unpaired electron and 72% of the atoms' spin on three Y, its 3 nearest Y (at first 2.34 to 2.39 Å away) move by under 0.05 Å on average, its nearest O (at first 2.75 Å away) moves about 0.05 Å inwards, and its 4 nearest F (at first 2.80 Å away) move by under 0.05 Å on average. At a charge of −1, its 3 nearest Y (at first 2.34 to 2.39 Å away) move about 0.05 Å inwards, its nearest O (at first 2.75 Å away) moves about 0.05 Å outwards, and its 4 nearest F (at first 2.80 Å away) move about 0.15 Å outwards. At a charge of −2, with one unpaired electron and 65% of the atoms' spin on five Y, its 3 nearest Y (at first 2.34 to 2.39 Å away) move about 0.1 Å inwards, its nearest O (at first 2.75 Å away) moves about 0.05 Å outwards, and its 4 nearest F (at first 2.80 Å away) move about 0.2 Å outwards. At a charge of −3, with two unpaired electrons and 46% of the atoms' spin on three Y, its 3 nearest Y (at first 2.34 to 2.39 Å away) move about 0.15 Å inwards, its nearest O (at first 2.75 Å away) moves about 0.05 Å outwards, and its 4 nearest F (at first 2.80 Å away) move by 0.1 to 0.5 Å outwards.", "At a charge of −2 or −3 the defect has more electrons than its kind usually holds. The extra electrons may be trapped on the host's atoms beside it, and no run shows whether they would be lower if trapped far away.", "The remaining notes are on the crystal's structure and ground state.", "The crystal lies 19 meV per atom above another structure of this formula, a measured one (COD 2106385) in space group R-3m."]}, "run_times": {"this_property": ["Our DFT code, r²SCAN DFPT permittivity and Born charges with their ground state (12 atoms, 60 k-points, further k-points of its own for the field's response): 8 s on 16 vCPUs (AMD EPYC).", "Our DFT code, RPA@r²SCAN dielectric matrix at one q-point with its ground state (12 atoms, 4 k-points, 687 empty bands, 150 eV screening cutoff): 11 s on 16 vCPUs (Intel Xeon).", "Our DFT code, DD-RSH-CAM single point (12 atoms, 36 k-points): 19 s on 16 vCPUs (Intel Xeon).", "Our DFT code, r²SCAN single point (12 atoms, 60 k-points): 7 s on 4 vCPUs (AMD EPYC).", "Our DFT code, HSE06 single point (12 atoms, 36 k-points): 25 s on 16 vCPUs (AMD EPYC).", "Our DFT code, r²SCAN single point with band energies (12 atoms, 120 k-points, bands at 4 k-points): 13 s on 4 vCPUs (AMD EPYC).", "Our DFT code, r²SCAN DFPT Γ-point phonons, permittivity and Born charges with their ground state (12 atoms, 60 k-points, further k-points of its own for the field's response): 19 s on 16 vCPUs (AMD EPYC).", "pydefect, finite-size charge corrections, 17 runs: 2 to 3 s each on 4 vCPUs, summing to 38 s.", "Its runs, timed or not, include those on the perfect crystal, and the semilocal search for the defect's structures."]}}